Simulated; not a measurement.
{"formula": "HgCl", "space_group": "I4/mmm", "property": "refractive index and optical absorption", "method": {"name": "r²SCAN+rVV10 by independent particles, moved to HSE06's gap, without excitons, local fields, phonons or spin–orbit coupling", "program": "dft", "known_error": "In our tests on three crystals of molecules or rare-gas atoms the refractive index was 6 to 9% too high, partly because their relaxed cells are denser than the measured ones."}, "notes": ["If p, d or f levels of Hg form a band edge, spin–orbit coupling mixes them, which can shrink the spread between polarisations.", "The onsets rest on HSE06's gap, which is too narrow in such crystals, and leave out excitons, which lower a real edge and so take back much of that error, or reverse it. In our two tests, that gap lay 0.3 and 0.4 eV above the measured edge of absorption.", "Coordinates of k are in the reciprocal axes of the conventional cell.", "The remaining notes are on the crystal's structure and ground state.", "In a crystal of molecules, the gap in r²SCAN+rVV10 was typically 35 to 45% narrower than by G₀W₀ in our tests."], "values": {"refractive_index_at_long_wavelengths": 2.23, "electronic_permittivity": 4.97, "refractive_index_at_589_nm": 2.34, "refractive_index_at_589_nm_by_polarisation": {"across c": 2.11, "along c": 2.75}, "birefringence_at_long_wavelengths": 0.518, "birefringence_at_589_nm": 0.636, "abbe_number": 14, "onset_of_direct_absorption_at_1_per_μm_eV": 3.93, "onset_above_band_gap_eV": 0.63, "onset_of_direct_absorption_at_10_per_μm_eV": 3.96, "direct_absorption_at_589_nm_per_μm": 0, "efficiency_of_an_ideal_solar_cell_0.5_μm_thick_by_direct_absorption_percent": 0.0}, "measured": ["The measured refractive index is 2.45, for light of 10.6 μm polarised along c, on a single crystal (quoted by Zhao et al., Materials, 2024).", "The measured refractive index is 1.9, for light of 10.6 μm polarised in the basal plane, on a single crystal (quoted by Zhao et al., Materials, 2024).", "An index that is measured with visible or near-infrared light lies above its long-wavelength limit, and the more so the nearer the light is to the gap.", "Measured: refractive index 2.66 (tetragonal, at 589 nm, higher of two listed values).", "Measured: refractive index 1.973 (calomel, at 589 nm, in the basal plane).", "Measured: refractive index 2.656 (calomel, at 589 nm, along c).", "Measured: refractive index 1.96 (β, tetragonal, in the basal plane).", "Measured: refractive index 1.96 (at 632.8 nm, in the basal plane).", "Measured: refractive index 2.6559 (tetragonal, single crystal, at 589 nm, along c).", "Measured: size of the birefringence 0.683 (calomel, single crystal, at 589 nm).", "Measured: size of the birefringence 0.65 (calomel, body-centred tetragonal, single crystal, positive sign)."], "structure": {"cell": {"a": 4.411, "c": 11.015}, "sites": [["Hg", "4e", 0, 0, 0.1161], ["Cl", "4e", 0, 0, 0.3389]], "relaxed_in": "r²SCAN+rVV10", "starting_structure": "a measured one from the Crystallography Open Database"}, "ground_state": {"method": "r²SCAN+rVV10", "program": "dft", "energy_above_hull_meV_per_atom": 0, "magnetic_order": "none"}, "notes_on_the_results": {"notes": ["Every transition is moved up by 0.57 eV, which makes the least direct gap 3.93 eV, as in HSE06. The band gap in HSE06 is 3.31 eV, and without phonons nothing is absorbed between the two.", "The transition across r²SCAN+rVV10's least direct gap, at a point near k = (0, 0, 0.85), is allowed: its Kane energy 2|p|²/m is 5.30 eV, as a mean over polarisations (0.00 across c and 16 along c).", "Some polarisation reaches 1 per μm at 3.93 eV, and at 4.06 eV all of them do, a spread of 0.13 eV. By axis, it is first reached at 4.06 eV across c and 3.93 eV along c.", "Up to 11 eV, the mean ε₂, smoothed by 0.1 eV, has 5 peaks, of which the lowest in energy and the most prominent are 7.0 at 4.4 eV, 8.3 at 5.5 eV, 6.8 at 6.9 eV and 3.7 at 8.9 eV."]}, "run_times": {"this_property": ["HSE06 single point with band energies (4 atoms, 75 k-points, bands at 5 k-points): 8 s on 16 vCPUs (AMD EPYC).", "r²SCAN+rVV10 single point with independent-particle optics (4 atoms, 147 k-points, 47 bands, k·p interpolation between the k-points): 20 s on 4 vCPUs (AMD EPYC).", "r²SCAN+rVV10 single point with independent-particle optics (4 atoms, 147 k-points, 1 k-point for the optics, 10 empty bands): 9 s on 4 vCPUs (AMD EPYC).", "Together these used 4.1 vCPU-minutes."]}}